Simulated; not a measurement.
{"formula": "BaSn2", "space_group": "P6_3/mmc", "property": "orbital make-up of the electronic states", "method": {"name": "r²SCAN, with Löwdin's projections of the states", "program": "our DFT code", "known_error": "In our tests on 61 crystals, our DFT code and VASP agreed within 0.05 eV on a centre and 1 point on a share nine times in ten, but another choice of orbitals often changes a share by 10 to 60% of itself, and typically moves a centre by 0.1 eV, or by 0.3 for an early metal's d and 0.7 for a metal's p."}, "notes": ["Our DFT code projects the states on free atoms' orbitals, made orthogonal by Löwdin's method, and our own script averages over energy, so counts and shares are approximate.", "A shell's centre is the mean energy of the middle 80% of its filled states, over all its element's atoms, and its marks are the means around their 10% and 90% points. Its count includes its share of the bonds, so a formally empty shell has one too.", "Energies are from the Fermi level, and states are counted down to −17 eV. A shell may have gaps between its marks, so its centre is a mean and needn't be a level. Weight in a distant band can pull a mark far out, and the centre too.", "Densities of states are of both spins, and are converged to about 5%, except beside narrow peaks and in dips. Those at the Fermi level are averaged over about 0.1 eV, so beside a steep edge they take in its tail.", "The rest of the states lies in shells that aren't named, such as most elements' outer s, or in no orbital, as between the atoms. Most metals' empty p shells aren't projected on, so their neighbours' counts and shares take in part of that weight.", "The empty d shell of Ba is projected on for the shares, and not for the counts.", "The d shell of Ba is wide enough to take in part of the neighbours' states, so its weight at the Fermi level can be too high.", "These states are calculated without spin–orbit coupling, which would split Ba 5p and Sn 5p."], "values": {"filled_shells": {"Ba 5p": {"electrons_per_atom": 6.0, "centre_eV": -14.68, "lower_mark_eV": -14.9, "upper_mark_eV": -14.4}, "Sn 5s": {"electrons_per_atom": 1.6, "centre_eV": -7.77, "lower_mark_eV": -9.8, "upper_mark_eV": -4.1}, "Sn 5p": {"electrons_per_atom": 3.1, "centre_eV": -2.9, "lower_mark_eV": -7.4, "upper_mark_eV": -1.3}}, "states_at_the_fermi_level_per_eV_per_atom": 0.095, "mean_states_per_eV_per_atom_in_ranges_from_the_fermi_level": {"−1.5 to 0 eV": 0.25, "−0.3 to 0 eV": 0.069, "0 to 0.3 eV": 0.19, "0 to 1.5 eV": 0.72}, "shares_at_the_fermi_level_percent": {"Sn 5p": 43, "Ba 5d": 40, "Sn 5s": 10, "the rest": 8}, "states_at_the_fermi_level_per_eV_per_atom_of_its_element": {"Ba 5d": 0.11, "Sn 5s": 0.014, "Sn 5p": 0.061}}, "structure": {"cell": {"a": 4.687, "c": 22.74}, "sites": [["Ba", "2a", 0, 0, 0], ["Ba", "2b", 0, 0, 0.25], ["Sn", "4f", "1/3", "2/3", 0.0986], ["Sn", "4f", "1/3", "2/3", 0.6493]], "relaxed_in": "r²SCAN", "starting_structure": "a calculated one from the Alexandria database"}, "ground_state": {"method": "r²SCAN", "program": "our DFT code", "energy_above_hull_meV_per_atom": 24, "magnetic_order": "none"}, "notes_on_the_results": {"notes": ["Within 1.5 eV of the Fermi level the density of states, per eV and atom and averaged over about 0.1 eV, is highest (1.07) at +1.35 eV. Within 1.5 eV of the Fermi level it is lowest (0.069) at −0.10 eV.", "The remaining notes are on the crystal's structure and ground state.", "The crystal lies 24 meV per atom above another structure of this formula, a measured one (COD 8102994) in space group P-3m1."]}, "run_times": {"this_property": ["Our DFT code, r²SCAN single point with density of states, 2 runs (12 atoms, 243 k-points, 768-point k-mesh for the density of states): 14 to 36 s each on 16 vCPUs.", "Of these, the runs added for the analysis of the shells (methods run: r²SCAN) used 3.7 vCPU-minutes.", "Of these, the runs added for the analysis of the Fermi level (methods run: r²SCAN) used 9.6 vCPU-minutes.", "A calculation may also rest on runs that weren't added for it."]}}